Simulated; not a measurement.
{"formula": "CeIn3", "space_group": "Pm-3m", "property": "relaxed structure and ground state", "method": {"name": "r²SCAN+D3", "program": "dft", "in_general": "The crystal is relaxed with density functional theory in a plane-wave PAW code, using r²SCAN+D3, with spin. That is r²SCAN, a meta-GGA functional, with the D3(BJ) correction for dispersion forces. DFT starts from a learned potential's guess (PET-MAD or PET-OMat) where that lies near the starting structure, and from the starting structure too where the guess goes far. A few collinear magnetic orders are tried wherever a moment survives, and the relaxation keeps the starting symmetry unless such an order lowers it. All this is at 0 K, for perfectly ordered crystals, without zero-point energy, spin–orbit coupling or a Hubbard U. D3 adds an attraction between pairs of atoms, whose strength goes by their elements and their numbers of neighbours. It is used with Becke–Johnson damping and without its three-body term. D4 has one, but its pair terms differ too, since they depend on charges and have other fitted numbers. In the binding between layers, chains or molecules, that difference outweighed the triples in about half of 38 crystals that we compared. For some elements the pairs' strength can change abruptly with the number of neighbours, which put steps of up to 75 meV per atom in the energies of their measured crystals as we scaled the cells. Such steps turned up with Cr, Mn, Fe, Co, Ni, Ge, Mo, Tc, Ru, Pd, In, Sn, W, Re, Tl and Pb, though seldom with some of them."}, "notes": ["r²SCAN leaves the 4f electron of trivalent Ce at the Fermi level, which can make an insulator a metal. A partly filled 4f shell has several states in r²SCAN, and a calculation can end in one that is up to 0.1 eV per atom above the lowest.", "The dispersion term of r²SCAN+D3 can change abruptly with an atom's number of neighbours. As we scaled measured crystals' cells, this put steps of up to 5 meV per atom in the energies of some with In. We didn't check this crystal or its elements' references for such a step. One could make its cell and energy wrong."], "caution": "Some of these results are doubtful; see the notes after them.", "values": {"volume_Å3_per_atom": 25.38, "density_g_per_cm3": 7.93, "formation_energy_eV_per_atom": -0.535, "band_gap_eV": 0.0, "magnetic_order": "antiferromagnetic", "net_spin_moment_μB_per_formula_unit": 0.0, "largest_atomic_spin_moment_μB": 0.94}, "structure": {"cell": {"a": 4.665}, "sites": [["Ce", "1a", 0, 0, 0], ["In", "3c", 0, 0.5, 0.5]], "relaxed_in": "r²SCAN+D3", "starting_structure": "a measured one from the Crystallography Open Database", "before_relaxation": {"space_group": "Pm-3m", "cell": {"a": 4.691}, "sites": [["Ce", "1a", 0, 0, 0], ["In", "3c", 0, 0.5, 0.5]]}}, "measured": ["Measured at an unlisted temperature: a = 4.691 Å (Moshopoulou et al., Acta Crystallographica B, 2006; COD 2100455). The relaxed volume is 1.6% smaller."], "notes_on_the_results": {"notes": ["Relaxed CeIn₃: space group Pm-3m, 4 atoms in the primitive cell, 25.38 Å³ per atom, 7.93 g/cm³", "Neighbours: Ce has 12 In at 3.30 Å [cuboctahedron]. In has 4 Ce at 3.30 Å and 8 In at 3.30 Å [cuboctahedron].", "Formation energy: −0.535 eV per atom, from fcc Ce (space group Fm-3m) and fcc In (space group Fm-3m, not its usual form).", "Magnetism: antiferromagnetic, with no net moment. Spins are opposed in 2/3 of the Ce–Ce pairs at 4.66 Å and in 2/3 at 6.60 Å. The spins form alternating (110) layers, 3.3 Å apart. The moments within atomic spheres, whose radii are about 0.4 of each atom's shortest bond and so grow with it, are Ce ±0.94 μB.", "This is the lowest state found from five collinear starts. On the structure to which parallel spins first relaxed, rougher runs with fewer k-points give the states these energies in meV per Ce, by the share of Ce–Ce pairs that are opposed: this order (2/3 at 4.66 Å), −43; 1/3 at 4.66 Å, −33; all at 4.66 Å, −0.6; parallel, 0. With each relaxed and with the full k-points, this state lies 9.7 meV per Ce below parallel spins. The list leaves out the state without moments, which lies at +99.", "Parallel spins gain 29 meV per Ce by a distortion that changes the crystal's symmetry, to which an opposed order led, and the comparison allows for that. Much of that gain may come from another filling of the f orbitals, and not from the atoms' moves.", "This order strains the crystal by up to 0.3%, which is averaged out in the structure above.", "The list is from before parallel spins gained 29 meV per Ce, so its differences hold much of that gain, and aren't couplings of the spins.", "Band gap (r²SCAN+D3): none, so it is a metal. The density of states at the Fermi level, averaged over about 0.1 eV, is 1.39 per eV per atom."]}, "run_times": {"this_calculation": ["r²SCAN+D3 single point, 10 runs: from 3 s (4 atoms, 500 k-points, light settings) to 74 s (8 atoms, 432 k-points, spin-polarised) on 4 vCPUs (AMD EPYC), summing to 4.6 min.", "r²SCAN+D3 relaxation (4 atoms, 500 k-points, spin-polarised, 5 steps): 30 s on 4 vCPUs (AMD EPYC).", "r²SCAN+D3 relaxation, 2 runs (spin-polarised, 4 steps): 59 s (8 atoms, 432 k-points) and 60 s (4 atoms, 2,000 k-points) on 16 vCPUs (Intel Xeon).", "r²SCAN+D3 single point with band energies (8 atoms, 432 k-points, bands at 128 k-points, spin-polarised): 20 s on 16 vCPUs (AMD EPYC).", "s-dftd3, D3 dispersion energies at several volumes (4 atoms): 1 s on 4 vCPUs (AMD EPYC).", "Together these used 58 vCPU-minutes."]}}